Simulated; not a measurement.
{"formula": "Ba4Bi2O", "space_group": "I4mm", "property": "doping limits", "method": {"name": "r²SCAN+rVV10 supercells of the charged native defects, at one k-point, corrected for their size, and set against HSE06's band edges", "program": "VASP 6.6.1, with our DFT code for the band edges and the permittivity, and pydefect 0.10.1 for the correction", "known_error": "Where two crystals' limits differed by 0.75 eV or more, the one with the lower value had reached the higher measured carrier density in 26 of 26 p-type pairs, mostly against three oxides, and 36 of 47 n-type ones, and in wide gaps the limits can be too hopeful by 0.7 eV or more."}, "notes": ["The limits are from vacancies of Ba, Bi and O; interstitial Ba, Bi and O; the antisites O on Bi, O on Ba, Bi on Ba, Ba on O, Ba on Bi and Bi on O. Net charges are in brackets, with any spin. With its electrons paired, each is taken at its usual charges, or, if it has none, at growing charges of both signs, up to one that is too great for it, and beyond 4 only as far as its ions' full charges lead. Unpaired electrons are tried where one of those states has a level for them. A listed state needn't be the defect's stable one anywhere in the gap, and at a high charge may include carriers that the host traps beside it. The supercell has 56 atoms, and its images lie 10.5 Å apart. There, at one mean-value k-point, away from Γ, VASP relaxed 156 defect structures with PBEsol, and then, with r²SCAN+rVV10, each defect's best at each charge that it held. A relaxation stops, often at its first step in the second functional, once it is predicted to gain under 4 meV more in the first or 8 meV in the second, and that gain is counted. One that runs out of steps may have up to 50 meV left. The size correction (after Kumagai and Oba) uses a static permittivity of 19 to 24 by axis.", "A limit is the Fermi level at which the first of these native defects costs nothing, and says nothing of whether a dopant dissolves or is shallow.", "The remaining notes are on the crystal's structure and ground state.", "The ground state's two gaps alone don't show whether spin–orbit coupling has inverted the bands.", "Without spin–orbit coupling, the gap in r²SCAN+rVV10 of a compound of Pb, Bi or Po can be far wider than the real one, as it is in PbTe and Bi₂Te₃.", "With spin–orbit coupling a gap in r²SCAN+rVV10 is usually too narrow, unless the bands are inverted, so it needn't be nearer the real one than the gap without."], "values": {"host_band_gap_eV": 1.07, "p_type_limit_above_valence_band_eV": -0.46, "n_type_limit_below_conduction_band_eV": -0.69, "growth_for_these_limits": "the best for each doping"}, "structure": {"cell": {"a": 5.26, "c": 18.766}, "sites": [["Ba", "2a", 0, 0, 0], ["Ba", "2a", 0, 0, 0.3436], ["Ba", "4b", 0, 0.5, 0.1632], ["Bi", "2a", 0, 0, 0.5276], ["Bi", "2a", 0, 0, 0.8023], ["O", "2a", 0, 0, 0.144]], "relaxed_in": "r²SCAN+rVV10", "starting_structure": "a calculated one from the Materials Project"}, "ground_state": {"method": "r²SCAN+rVV10", "program": "our DFT code", "energy_above_hull_meV_per_atom": 0, "magnetic_order": "none"}, "notes_on_the_results": {"notes": ["Aligned by the mean electrostatic potential, HSE06's valence-band top lies 0.18 eV below r²SCAN+rVV10's, and its conduction-band bottom 0.12 eV above r²SCAN+rVV10's, whose gap is 0.78 eV with the supercell's settings. These values leave out spin–orbit coupling, which narrows the ground state's gap by 0.52 eV. The chemical potentials are bounded by the crystal's competing phases, calculated in our DFT code with r²SCAN+rVV10 at 0 K, and by O₂ at 1000 K and 1 bar, with free energies from CODATA and the NIST-JANAF tables. Any lower form of its own formula is ignored.", "p-type limit: −0.46 eV, counted from the valence-band top into the gap, and so inside the band. Only with the Fermi level there would the O vacancy (2+) and interstitial Bi (3+) cost nothing. This is in the growth that favours p-type doping most, with chemical potentials, counted from the elements at 0 K, of −1.58 eV for Ba, −0.85 eV for Bi and −4.08 eV for O, in equilibrium with solid BaO from the Materials Project.", "In that growth, with the Fermi level at the valence-band top, the formation energies, in the order in which the donors would pin it, are 0.92 eV for the O vacancy (2+), 1.38 eV for interstitial Bi (3+), 1.25 eV for interstitial Ba (2+), 2.59 eV for Ba on O (4+), 1.94 eV for the Bi vacancy (3+), 1.38 eV for the Bi vacancy (2+, spin 1/2), 2.20 eV for Ba on O (3+, spin 1/2), 3.04 eV for Ba on Bi (4+, spin 1/2), 3.93 eV for Ba on Bi (5+), 1.59 eV for interstitial Bi (2+, spin 1/2), 0.97 eV for the O vacancy (+, spin 1/2), 3.32 eV for Ba on Bi (3+), 1.48 eV for O on Bi (+), 1.52 eV for Bi on Ba (+), 3.27 eV for Ba on O (2+), 1.66 eV for interstitial Bi (+), 2.01 eV for the Bi vacancy (+), 4.10 eV for Ba on Bi (2+, spin 1/2), 2.23 eV for interstitial Ba (+, spin 1/2), 4.45 eV for Ba on O (+, spin 1/2) and 5.03 eV for Ba on Bi (+, spin 1). Where a defect costs more at a greater charge, by these energies it never takes that charge with the Fermi level in the gap. Around the O vacancy (2+), its 5 nearest Ba (at first 2.65 to 2.70 Å away) move by 0.2 to 0.4 Å outwards.", "n-type limit: −0.69 eV, counted from the conduction-band bottom into the gap, and so inside the band. Only with the Fermi level there would the Ba vacancy (2−) cost nothing. This is in the growth that favours n-type doping most, with chemical potentials, counted from the elements at 0 K, of 0.00 eV for Ba, −3.22 eV for Bi and −5.66 eV for O, in equilibrium with elemental Ba and solid BaO from the Materials Project.", "In that growth, with the Fermi level at the conduction-band bottom, the formation energies, in the order in which the acceptors would pin it, are 1.38 eV for the Ba vacancy (2−), 1.64 eV for the Bi vacancy (2−, spin 1/2), 1.82 eV for interstitial O (2−), 3.93 eV for O on Ba (4−), 1.07 eV for the Bi vacancy (−, spin 1), 3.37 eV for Ba on Bi (3−), 2.71 eV for Ba on Bi (2−, spin 1/2), 4.56 eV for O on Ba (3−, spin 1/2), 4.61 eV for Bi on Ba (3−), 2.23 eV for Ba on Bi (−, spin 2), 4.73 eV for O on Ba (2−), 2.41 eV for the Ba vacancy (−, spin 1/2), 4.83 eV for Bi on Ba (2−, spin 1/2), 5.88 eV for Ba on O (2−), 3.61 eV for interstitial Bi (−), 4.68 eV for Bi on O (−), 5.16 eV for Bi on Ba (−), 5.58 eV for Ba on O (−, spin 1/2) and 5.65 eV for O on Ba (−, spin 1/2). Where a defect costs more at a greater charge, by these energies it never takes that charge with the Fermi level in the gap. Around the Ba vacancy (2−), its 2 nearest O (at first 2.65 Å away) move about 0.15 Å outwards.", "O on Ba (2+), O on Ba (+), Bi on Ba (3+) and Bi on Ba (2+) are left out, since each doesn't hold that charge here, and takes electrons from the valence band or from distant atoms. The Bi vacancy (3−), interstitial Bi (3−), interstitial Bi (2−), Bi on Ba (5−), Bi on Ba (4−), Ba on O (4−) and Ba on O (3−) are left out, since each doesn't hold that charge here, and gives electrons to the conduction band or to distant atoms. Whether a defect holds a charge was tested only in PBEsol or r²SCAN, so a state that is left out might be held with the Fermi level between r²SCAN's band edge and HSE06's. Both limits lie beyond r²SCAN's own band edges, so such a state could pin the Fermi level sooner. A hole or an electron in a wide orbital that is made of a band's own states is taken to move with that band's edge from r²SCAN to HSE06. The formation energies above include that change, which is 0.35 eV for the Bi vacancy (3+), 0.12 eV for Ba on O (+, spin 1/2), 0.35 eV for Ba on Bi (5+) and 0.12 eV for the Bi vacancy (2−, spin 1/2)."]}, "run_times": {"this_property": ["Our DFT code, r²SCAN single point, 2 runs (7 atoms): 6 s (36 k-points) and 18 s (147 k-points) on 4 vCPUs (Intel Xeon).", "Our DFT code, r²SCAN single point with band energies, 2 runs (7 atoms, 100 k-points): 8 s (bands at 3 k-points) and 15 s (bands at 59 k-points) on 4 vCPUs.", "Our DFT code, HSE06 single point with band energies (7 atoms, 75 k-points, bands at 1 k-point): 65 s on 16 vCPUs (AMD EPYC).", "Our DFT code, r²SCAN single point with band energies (7 atoms, 64 k-points, bands at 4 k-points): 9 s on 4 vCPUs (AMD EPYC).", "Our DFT code, r²SCAN DFPT Γ-point phonons, permittivity and Born charges with their ground state (7 atoms, 100 k-points, 600-point k-mesh for the density and further k-points of its own for the field's response): 52 s on 16 vCPUs (AMD EPYC).", "pydefect, finite-size charge corrections, 204 runs: 2 to 5 s each on 4 vCPUs, summing to 8.2 min.", "Its runs, timed or not, include those on the perfect crystal, and any on an element, but not those behind its hull of competing phases."]}}